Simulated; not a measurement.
{"formula": "TiTaPdCu", "space_group": "P4mm", "property": "optical response and colour of a metal", "method": {"name": "r²SCAN", "program": "dft", "known_error": "In our tests on 21 metals, its reflectance near 633 nm missed the measured one by 4 percentage points in the median, but by 19 to 28 in copper, TiN and AuAl₂, and in an earlier test by 38 in VN."}, "notes": ["The spectrum is that of independent particles, without local fields or spin–orbit coupling. The free electrons' damping isn't calculated, but taken as 0.1 eV. The transitions between bands are smeared by 0.1 eV, and their lifetimes, which would smooth peaks and dips, are left out.", "A reflectance is a flat surface's at normal incidence, and the colour is that of its mirror reflection in daylight. They and ε are means over polarisations. The film is free-standing and has that mean ε, and the sunlight is AM1.5G. The sphere is far smaller than the wavelength, and a value for a range is a mean over photon energy.", "r²SCAN puts the filled d bands of Cu too high, so any transitions from them begin too low, in a true metal by some tenths of an eV.", "The lowest plasmon is taken as the first energy at which ε₁ rises through zero with an ε₂ under 2, or under 5 if that zero is sharp. The strongest peak of energy loss can lie far higher. Over 8 eV ε₁ often grazes zero, so the plasmon can be many eV wide, and another zero could have counted. Its energy hasn't been tested against measurement."], "structure": {"cell": {"a": 3.165, "c": 6.056}, "sites": [["Ti", "1a", 0, 0, 0], ["Ta", "1b", 0.5, 0.5, 0.2917], ["Pd", "1b", 0.5, 0.5, 0.7637], ["Cu", "1a", 0, 0, 0.5271]], "relaxed_in": "r²SCAN", "starting_structure": "a calculated one from the Alexandria database"}, "values": {"unscreened_plasma_energy_of_free_electrons_eV": 4.24, "least_unscreened_plasma_energy_over_polarisations_eV": 3.29, "polarisation_of_plasmon_and_onset": "across c", "lowest_plasmon_eV": 15.11, "interband_onset_eV": null, "reflectance_percent": {"450 nm": 53, "550 nm": 57, "633 nm": 57, "650 nm": 57}, "permittivity_at_633_nm": {"ε1": 5.1, "ε2": 28}, "interband_ε2": {"0.5 eV": 23, "0.75 eV": 22, "1 eV": 25, "1.25 eV": 26, "1.5 eV": 34, "2 eV": 28, "3 eV": 18, "5 eV": 10}, "colour_CIELAB": {"L*": 80, "a*": -1, "b*": 3, "C*": 4}, "sunlight_absorbed_by_an_opaque_piece_percent": 43, "daylight_through_a_10_nm_film_percent": 17, "width_of_hyperbolic_range_eV": 0.0, "absorption_of_a_small_sphere_in_water_um2_per_um3": {"400 to 700 nm": 12, "700 to 1350 nm": 3.7}, "mean_interband_ε2_from_800_to_2500_nm": 25}, "ground_state": {"method": "r²SCAN", "program": "dft", "energy_above_hull_meV_per_atom": 64, "magnetic_order": "none"}, "notes_on_the_results": {"notes": ["The free electrons' plasma energy is 4.24 eV (4.6 across c and 3.3 along c). The plasmon is given for light polarised across c, where the crystal conducts best. That polarisation's ε₁ first rises through zero at 0.79 eV, but with an ε₂ of 28 that is too damped to count as a plasmon. The lowest zero that is sharp, or has little loss, is the plasmon at 15.11 eV.", "Up to 8 eV, the mean ε₂ of the transitions between bands has a local peak of 35 at 1.6 eV. For light polarised across c, the ε₂ of the transitions between bands is already over 1 at 0.3 eV, the lowest energy that is looked at, so no onset is given. A clear window, in which it stays under 1 just above the plasmon, is looked for only where the plasmon lies under 5 eV.", "At 633 nm, depending on the polarisation, it reflects 58% across c and 55% along c, a contrast of 3 points.", "The absorption of a small sphere of it in water has no strong, clear peak between 0.5 and 5 eV, but rises to 51 μm² per μm³ by 5 eV. The sphere's plasmon needs ε₁ near −3.5 and a small ε₂.", "From 2.34 eV to 3.68 eV, ε₁ is negative for one polarisation and positive for another, and that is the widest of several such stretches. But to count as hyperbolic it has to be larger in size than ε₂ in both, and no such range is 0.05 eV wide. Within that stretch it comes nearest at 2.60 eV, where ε is −4.9 + 19i across c and 4.8 + 19i along c."]}, "run_times": {"this_property": ["r²SCAN single point with independent-particle optics (4 atoms, 968 k-points, 484-point k-mesh for the optics, 67 bands, k·p interpolation between the k-points): 43 s on 4 vCPUs (AMD EPYC)."]}}